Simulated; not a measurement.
{"series": "Fluorite oxides with 4 Mo on cation sites and 2 cation vacancies, in a cell of 32 formula units, stress-free", "what_changes": "the host", "about": "These values are gathered from the members' own records, and the series may have further members that aren't given here. A pair of members is compared in the methods that have both. The methods disagree on it if two put it in opposite orders, each by more than any stated margin, and it's otherwise too close to tell if one is within that margin. Signs are counted likewise. A percentage is null where the mean size is within the margin. Agreement between methods doesn't show that they're right.", "quantities": [{"quantity": "the monoclinic (P2₁/c) phase's energy over the polar phase's, in meV per formula unit", "methods_and_checks": ["DFT, from structures that the learned potential PET-MAD proposed. Each semilocal functional has its own relaxations, and any other method is a single point on those of r²SCAN+rVV10. The nearest checks against measurements follow, for r²SCAN+rVV10. The tetragonal phase's energy over the monoclinic's at 0 K, against the heats of that change in hot HfO2 and ZrO2: 28% too high on 2 values (mark 30%); the change is 98% off. This missed our marks. Whether the dopants with which one lab found a high remanent polarisation (Y, La, Sr, Ba, Nd, Sm and Er) favour polar over monoclinic HfO2, at 6.25%, more than those with a low one (Al, Ga, In, Mg, Co and Ni): 42 of 42 pairs go the right way. This met our marks. The order within either group wasn't tested. Which way HfO2's phases move with more Y, Sr, Ba, Mg or Ce, against experiment: 5 of 6 go the right way. This met our marks. The wrong one is Mg's."], "members": [{"member": "Hf0.5Zr0.5O2", "r²SCAN+rVV10": -71.7, "r²SCAN": -74.0, "PBEsol": -78.7, "LDA": -72.0, "HSE06": -78.5}, {"member": "HfO2", "r²SCAN+rVV10": -46.7, "r²SCAN": -58.4, "PBEsol": -58.6, "LDA": -50.9, "HSE06": -66.0}, {"member": "ZrO2", "r²SCAN+rVV10": -35.5, "r²SCAN": -46.4, "PBEsol": -49.2, "LDA": -39.7, "HSE06": -56.2}], "agreement": {"margin": 2.0, "all methods": {"on_each_member's_sign": {"agree": 3, "disagree": 0}, "on_each_pair's_order": {"agree": 3, "disagree": 0}}, "r²SCAN against r²SCAN+rVV10": {"on_each_member's_sign": {"agree": 3, "disagree": 0}, "on_each_pair's_order": {"agree": 3, "disagree": 0}, "mean_difference": -8.3, "mean_absolute_difference_as_percent_of_the_mean_size": 16.2, "mean_absolute_difference_in_changes_between_members_as_percent_of_their_mean_size": 26.0}, "PBEsol against r²SCAN+rVV10": {"on_each_member's_sign": {"agree": 3, "disagree": 0}, "on_each_pair's_order": {"agree": 3, "disagree": 0}, "mean_difference": -10.9, "mean_absolute_difference_as_percent_of_the_mean_size": 21.2, "mean_absolute_difference_in_changes_between_members_as_percent_of_their_mean_size": 18.5}, "LDA against r²SCAN+rVV10": {"on_each_member's_sign": {"agree": 3, "disagree": 0}, "on_each_pair's_order": {"agree": 3, "disagree": 0}, "mean_difference": -2.9, "mean_absolute_difference_as_percent_of_the_mean_size": 5.7, "mean_absolute_difference_in_changes_between_members_as_percent_of_their_mean_size": 10.8}, "HSE06 against r²SCAN+rVV10": {"on_each_member's_sign": {"agree": 3, "disagree": 0}, "on_each_pair's_order": {"agree": 3, "disagree": 0}, "mean_difference": -15.6, "mean_absolute_difference_as_percent_of_the_mean_size": 30.4, "mean_absolute_difference_in_changes_between_members_as_percent_of_their_mean_size": 38.4}}}, {"quantity": "the tetragonal (P4₂/nmc) phase's energy over the polar phase's, in meV per formula unit", "methods_and_checks": ["DFT, from structures that the learned potential PET-MAD proposed. Each semilocal functional has its own relaxations, and any other method is a single point on those of r²SCAN+rVV10. The nearest checks against measurements follow, for r²SCAN+rVV10. The tetragonal phase's energy over the monoclinic's at 0 K, against the heats of that change in hot HfO2 and ZrO2: 28% too high on 2 values (mark 30%); the change is 98% off. This missed our marks. Whether the dopants with which one lab found a high remanent polarisation (Y, La, Sr, Ba, Nd, Sm and Er) favour polar over monoclinic HfO2, at 6.25%, more than those with a low one (Al, Ga, In, Mg, Co and Ni): 42 of 42 pairs go the right way. This met our marks. The order within either group wasn't tested. Which way HfO2's phases move with more Y, Sr, Ba, Mg or Ce, against experiment: 5 of 6 go the right way. This met our marks. The wrong one is Mg's."], "members": [{"member": "Hf0.5Zr0.5O2", "note": "Its own record lists a doubt. The cell that is listed as tetragonal is so only on average. It has distorted with the cell's own period, and only 46% of the Hf and Zr that could have eight bonds keep them. An undistorted tetragonal phase would lie higher.", "r²SCAN+rVV10": -27.8, "r²SCAN": -20.5, "PBEsol": -24.7, "LDA": -29.6, "HSE06": -19.6}, {"member": "HfO2", "note": "Its own record lists a doubt. The cell that is listed as tetragonal is so only on average. It has distorted with the cell's own period, and only 50% of the Hf and Zr that could have eight bonds keep them. An undistorted tetragonal phase would lie higher.", "r²SCAN+rVV10": 1.2, "r²SCAN": 0.2, "PBEsol": -1.9, "LDA": -5.9, "HSE06": -7.3}, {"member": "ZrO2", "note": "Its own record lists a doubt. The cell that is listed as tetragonal is so only on average. It has distorted with the cell's own period, and only 62% of the Hf and Zr that could have eight bonds keep them. An undistorted tetragonal phase would lie higher.", "r²SCAN+rVV10": -6.5, "r²SCAN": -3.1, "PBEsol": -6.5, "LDA": -15.4, "HSE06": -3.4}], "agreement": {"margin": 2.0, "all methods": {"on_each_member's_sign": {"agree": 2, "disagree": 0, "too_close_to_tell": 1}, "on_each_pair's_order": {"agree": 2, "disagree": 1}}, "r²SCAN against r²SCAN+rVV10": {"on_each_member's_sign": {"agree": 2, "disagree": 0, "too_close_to_tell": 1}, "on_each_pair's_order": {"agree": 3, "disagree": 0}, "mean_difference": 3.23, "mean_absolute_difference_as_percent_of_the_mean_size": 33.0, "mean_absolute_difference_in_changes_between_members_as_percent_of_their_mean_size": 28.6}, "PBEsol against r²SCAN+rVV10": {"on_each_member's_sign": {"agree": 2, "disagree": 0, "too_close_to_tell": 1}, "on_each_pair's_order": {"agree": 3, "disagree": 0}, "mean_difference": 0.0, "mean_absolute_difference_as_percent_of_the_mean_size": 17.5, "mean_absolute_difference_in_changes_between_members_as_percent_of_their_mean_size": 21.4}, "LDA against r²SCAN+rVV10": {"on_each_member's_sign": {"agree": 2, "disagree": 0, "too_close_to_tell": 1}, "on_each_pair's_order": {"agree": 3, "disagree": 0}, "mean_difference": -5.93, "mean_absolute_difference_as_percent_of_the_mean_size": 50.1, "mean_absolute_difference_in_changes_between_members_as_percent_of_their_mean_size": 24.5}, "HSE06 against r²SCAN+rVV10": {"on_each_member's_sign": {"agree": 2, "disagree": 0, "too_close_to_tell": 1}, "on_each_pair's_order": {"agree": 2, "disagree": 1}, "mean_difference": 0.933, "mean_absolute_difference_as_percent_of_the_mean_size": 55.8, "mean_absolute_difference_in_changes_between_members_as_percent_of_their_mean_size": 57.6}}}, {"quantity": "the polar phase's gap, in eV", "methods_and_checks": ["DFT, from structures that the learned potential PET-MAD proposed. Each semilocal functional has its own relaxations, and any other method is a single point on those of r²SCAN+rVV10. The gap counts a defect's level. The nearest checks against measurements follow. The HSE06 gap, against a film of Hf0.5Zr0.5O2: 6% too high on 1 value (mark 10%). This met our marks."], "members": [{"member": "Hf0.5Zr0.5O2", "r²SCAN+rVV10": 2.1, "r²SCAN": 2.2, "PBEsol": 1.86, "LDA": 1.54, "HSE06": 3.1}, {"member": "HfO2", "r²SCAN+rVV10": 2.47, "r²SCAN": 2.5, "PBEsol": 2.18, "LDA": 2.09, "HSE06": 3.48}, {"member": "ZrO2", "r²SCAN+rVV10": 2.61, "r²SCAN": 2.63, "PBEsol": 2.31, "LDA": 2.27, "HSE06": 3.63}], "agreement": {"margin": 0.03, "all methods": {"on_each_member's_sign": {"agree": 3, "disagree": 0}, "on_each_pair's_order": {"agree": 3, "disagree": 0}}, "r²SCAN against r²SCAN+rVV10": {"on_each_member's_sign": {"agree": 3, "disagree": 0}, "on_each_pair's_order": {"agree": 3, "disagree": 0}, "mean_difference": 0.05, "mean_absolute_difference_as_percent_of_the_mean_size": 2.1, "mean_absolute_difference_in_changes_between_members_as_percent_of_their_mean_size": 15.7}, "PBEsol against r²SCAN+rVV10": {"on_each_member's_sign": {"agree": 3, "disagree": 0}, "on_each_pair's_order": {"agree": 3, "disagree": 0}, "mean_difference": -0.277, "mean_absolute_difference_as_percent_of_the_mean_size": 11.6, "mean_absolute_difference_in_changes_between_members_as_percent_of_their_mean_size": 11.8}, "LDA against r²SCAN+rVV10": {"on_each_member's_sign": {"agree": 3, "disagree": 0}, "on_each_pair's_order": {"agree": 3, "disagree": 0}, "mean_difference": -0.427, "mean_absolute_difference_as_percent_of_the_mean_size": 17.8, "mean_absolute_difference_in_changes_between_members_as_percent_of_their_mean_size": 43.1}, "HSE06 against r²SCAN+rVV10": {"on_each_member's_sign": {"agree": 3, "disagree": 0}, "on_each_pair's_order": {"agree": 3, "disagree": 0}, "mean_difference": 1.01, "mean_absolute_difference_as_percent_of_the_mean_size": 42.2, "mean_absolute_difference_in_changes_between_members_as_percent_of_their_mean_size": 3.9}}}, {"quantity": "the barrier to uniform reversal by the tetragonal structure, in meV per formula unit", "methods_and_checks": ["DFT, from structures that the learned potential PET-MAD proposed. Each semilocal functional has its own relaxations, and any other method is a single point on those of r²SCAN+rVV10. A barrier is its top over the starting state, so it leaves out the larger climb from any lower structure on the way. Barriers have no measured values. The nearest checks against measurements follow, for r²SCAN+rVV10. The steepest slope of a uniform reversal's energy against its polarisation, on the route where it's least, against the coercive fields along c of (111) HfO2 films with Ce, Y or Zr: 7.7 times as large on 5 values (mark 50%). This missed our marks. Films switch by nuclei and moving walls."], "members": [{"member": "Hf0.5Zr0.5O2", "r²SCAN+rVV10": 61.1, "r²SCAN": 73.6, "PBEsol": 59.5, "LDA": 51.2, "HSE06": 78.4}, {"member": "HfO2", "r²SCAN+rVV10": 86.9, "r²SCAN": 79.2, "PBEsol": 82.7, "LDA": 71.6, "HSE06": 82.9}, {"member": "ZrO2", "r²SCAN+rVV10": 95.3, "r²SCAN": 92.5, "PBEsol": 88.4, "LDA": 89.5, "HSE06": 96.2}], "agreement": {"margin": 2.0, "all methods": {"on_each_member's_sign": {"agree": 3, "disagree": 0}, "on_each_pair's_order": {"agree": 3, "disagree": 0}}, "r²SCAN against r²SCAN+rVV10": {"on_each_member's_sign": {"agree": 3, "disagree": 0}, "on_each_pair's_order": {"agree": 3, "disagree": 0}, "mean_difference": 0.667, "mean_absolute_difference_as_percent_of_the_mean_size": 9.5, "mean_absolute_difference_in_changes_between_members_as_percent_of_their_mean_size": 59.1}, "PBEsol against r²SCAN+rVV10": {"on_each_member's_sign": {"agree": 3, "disagree": 0}, "on_each_pair's_order": {"agree": 3, "disagree": 0}, "mean_difference": -4.23, "mean_absolute_difference_as_percent_of_the_mean_size": 5.2, "mean_absolute_difference_in_changes_between_members_as_percent_of_their_mean_size": 15.5}, "LDA against r²SCAN+rVV10": {"on_each_member's_sign": {"agree": 3, "disagree": 0}, "on_each_pair's_order": {"agree": 3, "disagree": 0}, "mean_difference": -10.3, "mean_absolute_difference_as_percent_of_the_mean_size": 12.7, "mean_absolute_difference_in_changes_between_members_as_percent_of_their_mean_size": 27.8}, "HSE06 against r²SCAN+rVV10": {"on_each_member's_sign": {"agree": 3, "disagree": 0}, "on_each_pair's_order": {"agree": 3, "disagree": 0}, "mean_difference": 4.73, "mean_absolute_difference_as_percent_of_the_mean_size": 9.1, "mean_absolute_difference_in_changes_between_members_as_percent_of_their_mean_size": 62.3}}}, {"quantity": "the barrier to uniform reversal across the cation planes, in meV per formula unit", "methods_and_checks": ["DFT, from structures that the learned potential PET-MAD proposed. Each semilocal functional has its own relaxations, and any other method is a single point on those of r²SCAN+rVV10. A barrier is its top over the starting state, so it leaves out the larger climb from any lower structure on the way. Barriers have no measured values. The nearest checks against measurements follow, for r²SCAN+rVV10. The steepest slope of a uniform reversal's energy against its polarisation, on the route where it's least, against the coercive fields along c of (111) HfO2 films with Ce, Y or Zr: 7.7 times as large on 5 values (mark 50%). This missed our marks. Films switch by nuclei and moving walls."], "members": [{"member": "Hf0.5Zr0.5O2", "r²SCAN+rVV10": 166.6, "r²SCAN": 187.6, "PBEsol": 164.3, "LDA": 156.5, "HSE06": 213.7}, {"member": "HfO2", "note": "Its own record lists a doubt. In r²SCAN, the reversed state of the route across the cation planes relaxed to a structure nearer to the Pbcn phase.", "r²SCAN+rVV10": 130.4, "PBEsol": 129.3, "LDA": 126.3, "HSE06": 156.1}, {"member": "ZrO2", "note": "Its own record lists a doubt. In LDA, the reversed state of the route across the cation planes relaxed to a structure nearer to the tetragonal phase.", "r²SCAN+rVV10": 137.2, "r²SCAN": 151.5, "PBEsol": 134.2, "HSE06": 175.2}], "agreement": {"margin": 2.0, "all methods": {"on_each_member's_sign": {"agree": 3, "disagree": 0}, "on_each_pair's_order": {"agree": 3, "disagree": 0}}, "PBEsol against r²SCAN+rVV10": {"on_each_member's_sign": {"agree": 3, "disagree": 0}, "on_each_pair's_order": {"agree": 3, "disagree": 0}, "mean_difference": -2.13, "mean_absolute_difference_as_percent_of_the_mean_size": 1.5, "mean_absolute_difference_in_changes_between_members_as_percent_of_their_mean_size": 5.2}, "HSE06 against r²SCAN+rVV10": {"on_each_member's_sign": {"agree": 3, "disagree": 0}, "on_each_pair's_order": {"agree": 3, "disagree": 0}, "mean_difference": 36.9, "mean_absolute_difference_as_percent_of_the_mean_size": 25.5, "mean_absolute_difference_in_changes_between_members_as_percent_of_their_mean_size": 59.1}, "r²SCAN against r²SCAN+rVV10": {"on_each_member's_sign": {"agree": 2, "disagree": 0}, "on_each_pair's_order": {"agree": 1, "disagree": 0}, "mean_difference": 17.7, "mean_absolute_difference_as_percent_of_the_mean_size": 11.6, "mean_absolute_difference_in_changes_between_members_as_percent_of_their_mean_size": 22.8}, "LDA against r²SCAN+rVV10": {"on_each_member's_sign": {"agree": 2, "disagree": 0}, "on_each_pair's_order": {"agree": 1, "disagree": 0}, "mean_difference": -7.1, "mean_absolute_difference_as_percent_of_the_mean_size": 4.8, "mean_absolute_difference_in_changes_between_members_as_percent_of_their_mean_size": 16.6}}}, {"quantity": "the barrier on the lowest free path found, in meV per formula unit", "methods_and_checks": ["DFT, from structures that the learned potential PET-MAD proposed. Each semilocal functional has its own relaxations, and any other method is a single point on those of r²SCAN+rVV10. A barrier is its top over the starting state, so it leaves out the larger climb from any lower structure on the way. On a free path the rows of atoms needn't reverse in step, so its barrier depends on the cell's size. The main method is r²SCAN+rVV10. The other methods have only the saddle that is highest in the main one. Barriers have no measured values. The nearest checks against measurements follow, for r²SCAN+rVV10. The steepest slope of a uniform reversal's energy against its polarisation, on the route where it's least, against the coercive fields along c of (111) HfO2 films with Ce, Y or Zr: 7.7 times as large on 5 values (mark 50%). This missed our marks. Films switch by nuclei and moving walls."], "members": [{"member": "Hf0.5Zr0.5O2", "note": "Not every route had a reversed state to search towards.", "r²SCAN+rVV10": 27.5, "r²SCAN": 34.7, "PBEsol": 25.2, "LDA": 21.9, "HSE06": 36.2}, {"member": "HfO2", "note": "Its own record lists a doubt. In PET-MAD the free path passes through a structure 31 meV per formula unit below both polar states. The barrier that is given counts from the start, and the climb out of that structure is larger. The structure found as the free path's top lies no higher than an end of its path in HSE06 (-6.7 meV per formula unit), so it's no top there, and isn't given as a barrier. The free path's top lies at -0.03 eV a cell in PET-MAD and 0.75 in r²SCAN+rVV10, where an atom has moved 0.37 Å from the path. So the search is a poor guide here, and it wasn't tested that this saddle still joins the two states.", "r²SCAN+rVV10": 23.5, "r²SCAN": 8.8, "PBEsol": 22.7, "LDA": 53.8}, {"member": "ZrO2", "note": "Its own record lists a doubt. The structure found as the free path's top lies no higher than an end of its path in HSE06 (3.9 meV per formula unit), so it's no top there, and isn't given as a barrier.", "r²SCAN+rVV10": 14.9, "r²SCAN": 9.0, "PBEsol": 14.3, "LDA": 23.6}], "agreement": {"margin": 2.0, "all methods": {"on_each_member's_sign": {"agree": 3, "disagree": 0}, "on_each_pair's_order": {"agree": 0, "disagree": 1, "too_close_to_tell": 2}}, "r²SCAN against r²SCAN+rVV10": {"on_each_member's_sign": {"agree": 3, "disagree": 0}, "on_each_pair's_order": {"agree": 2, "disagree": 0, "too_close_to_tell": 1}, "mean_difference": -4.47, "mean_absolute_difference_as_percent_of_the_mean_size": 42.2, "mean_absolute_difference_in_changes_between_members_as_percent_of_their_mean_size": 173.8}, "PBEsol against r²SCAN+rVV10": {"on_each_member's_sign": {"agree": 3, "disagree": 0}, "on_each_pair's_order": {"agree": 3, "disagree": 0}, "mean_difference": -1.23, "mean_absolute_difference_as_percent_of_the_mean_size": 5.6, "mean_absolute_difference_in_changes_between_members_as_percent_of_their_mean_size": 13.5}, "LDA against r²SCAN+rVV10": {"on_each_member's_sign": {"agree": 3, "disagree": 0}, "on_each_pair's_order": {"agree": 1, "disagree": 1, "too_close_to_tell": 1}, "mean_difference": 11.1, "mean_absolute_difference_as_percent_of_the_mean_size": 67.7, "mean_absolute_difference_in_changes_between_members_as_percent_of_their_mean_size": 284.9}}}, {"quantity": "the polarisation that reverses by the tetragonal structure, in μC/cm²", "methods_and_checks": ["DFT, from structures that the learned potential PET-MAD proposed. Each semilocal functional has its own relaxations, and any other method is a single point on those of r²SCAN+rVV10. The nearest checks against measurements follow, for r²SCAN+rVV10. The polarisation by the tetragonal route, against spontaneous ones inferred from Y-doped HfO2 films: 12% off on 3 values (mark 20%). This met our marks. That polarisation, against √3 times the remanent one of (111) HfO2 films with Ce, Y or Zr: 2.1 times as large on 5 values (mark 20%); the changes are 46% off; 2 of 2 go the right way. This missed our marks. A remanent value counts only the part of a film that is polar and switches."], "members": [{"member": "Hf0.5Zr0.5O2", "r²SCAN+rVV10": 35.4, "r²SCAN": 31.1, "PBEsol": 36.3, "LDA": 51.5}, {"member": "HfO2", "r²SCAN+rVV10": 41.5, "r²SCAN": 37.2, "PBEsol": 41.3, "LDA": 46.5}, {"member": "ZrO2", "r²SCAN+rVV10": 41.2, "r²SCAN": 38.4, "PBEsol": 41.4, "LDA": 54.9}], "agreement": {"margin": 0.3, "all methods": {"on_each_member's_sign": {"agree": 3, "disagree": 0}, "on_each_pair's_order": {"agree": 1, "disagree": 1, "too_close_to_tell": 1}}, "r²SCAN against r²SCAN+rVV10": {"on_each_member's_sign": {"agree": 3, "disagree": 0}, "on_each_pair's_order": {"agree": 2, "disagree": 0, "too_close_to_tell": 1}, "mean_difference": -3.8, "mean_absolute_difference_as_percent_of_the_mean_size": 9.7, "mean_absolute_difference_in_changes_between_members_as_percent_of_their_mean_size": 24.6}, "PBEsol against r²SCAN+rVV10": {"on_each_member's_sign": {"agree": 3, "disagree": 0}, "on_each_pair's_order": {"agree": 2, "disagree": 0, "too_close_to_tell": 1}, "mean_difference": 0.3, "mean_absolute_difference_as_percent_of_the_mean_size": 1.1, "mean_absolute_difference_in_changes_between_members_as_percent_of_their_mean_size": 18.0}, "LDA against r²SCAN+rVV10": {"on_each_member's_sign": {"agree": 3, "disagree": 0}, "on_each_pair's_order": {"agree": 1, "disagree": 1, "too_close_to_tell": 1}, "mean_difference": 11.6, "mean_absolute_difference_as_percent_of_the_mean_size": 29.5, "mean_absolute_difference_in_changes_between_members_as_percent_of_their_mean_size": 182.0}}}, {"quantity": "the polarisation that reverses across the cation planes, in μC/cm²", "methods_and_checks": ["DFT, from structures that the learned potential PET-MAD proposed. Each semilocal functional has its own relaxations, and any other method is a single point on those of r²SCAN+rVV10. The nearest checks against measurements follow, for r²SCAN+rVV10. The polarisation by the tetragonal route, against spontaneous ones inferred from Y-doped HfO2 films: 12% off on 3 values (mark 20%). This met our marks. That polarisation, against √3 times the remanent one of (111) HfO2 films with Ce, Y or Zr: 2.1 times as large on 5 values (mark 20%); the changes are 46% off; 2 of 2 go the right way. This missed our marks. A remanent value counts only the part of a film that is polar and switches."], "members": [{"member": "Hf0.5Zr0.5O2", "r²SCAN+rVV10": 83.4, "r²SCAN": 86.3, "PBEsol": 82.6, "LDA": 73.0}, {"member": "HfO2", "note": "Its own record lists a doubt. In r²SCAN, the reversed state of the route across the cation planes relaxed to a structure nearer to the Pbcn phase.", "r²SCAN+rVV10": 78.9, "PBEsol": 79.2, "LDA": 72.7}, {"member": "ZrO2", "note": "Its own record lists a doubt. In LDA, the reversed state of the route across the cation planes relaxed to a structure nearer to the tetragonal phase.", "r²SCAN+rVV10": 82.7, "r²SCAN": 84.0, "PBEsol": 82.8}], "agreement": {"margin": 0.3, "all methods": {"on_each_member's_sign": {"agree": 3, "disagree": 0}, "on_each_pair's_order": {"agree": 1, "disagree": 0, "too_close_to_tell": 2}}, "PBEsol against r²SCAN+rVV10": {"on_each_member's_sign": {"agree": 3, "disagree": 0}, "on_each_pair's_order": {"agree": 2, "disagree": 0, "too_close_to_tell": 1}, "mean_difference": -0.133, "mean_absolute_difference_as_percent_of_the_mean_size": 0.5, "mean_absolute_difference_in_changes_between_members_as_percent_of_their_mean_size": 24.4}, "r²SCAN against r²SCAN+rVV10": {"on_each_member's_sign": {"agree": 2, "disagree": 0}, "on_each_pair's_order": {"agree": 1, "disagree": 0}, "mean_difference": 2.1, "mean_absolute_difference_as_percent_of_the_mean_size": 2.5, "mean_absolute_difference_in_changes_between_members_as_percent_of_their_mean_size": 228.6}, "LDA against r²SCAN+rVV10": {"on_each_member's_sign": {"agree": 2, "disagree": 0}, "on_each_pair's_order": {"agree": 0, "disagree": 0, "too_close_to_tell": 1}, "mean_difference": -8.3, "mean_absolute_difference_as_percent_of_the_mean_size": 10.2, "mean_absolute_difference_in_changes_between_members_as_percent_of_their_mean_size": 93.3}}}]}